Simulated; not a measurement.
{"formula": "Zn2NI", "space_group": "Pnma", "property": "Seebeck coefficient against doping and temperature", "of": {"carriers": "holes"}, "method": {"name": "Boltzmann equation at a constant relaxation time, on r²SCAN's bands with spin–orbit coupling", "program": "The DFT code and BoltzTraP2 26.3.1", "known_error": "In our only tests with gaps over 1 eV in r²SCAN, on three oxides and TiCoSb, whose gaps reach 2.2 eV, it fell short of all 14 measured coefficients, typically by a third."}, "notes": ["BoltzTraP2 interpolated the bands from 111 k-points that symmetry leaves distinct, and misses further points near the edges by about 1 meV.", "Each mass is that of one parabolic band with as many holes and the same conductivity or Seebeck coefficient.", "The values without an axis are for grains of all orientations side by side.", "While one sign of carrier conducts, the coefficient depends on how the relaxation time changes with energy, and not on its length. The second set of values has scattering in proportion to the density of states, which in doped crystals missed measurements by more, nearly always falling short, and sometimes had the wrong sign.", "Doping only moves the Fermi level in the static crystal's bands, which is crude at 10²¹ per cm³. Phonon drag and polarons are left out, and whether the crystal can be so doped or so heated isn't calculated.", "The remaining notes are on the crystal's structure and ground state.", "The gap in r²SCAN is typically 20 to 30% too narrow, by our tests.", "With spin–orbit coupling a gap in r²SCAN is usually too narrow, so it needn't be nearer the real one than the gap without."], "caution": "Some of these results are doubtful; see the notes after them.", "values": {"net_doping_per_cm3": [1e+18, 1e+19, 1e+20, 1e+21], "seebeck_coefficient_microvolt_per_K": {"300 K": [620, 423, 239, 104], "600 K": [742, 544, 348, 167], "900 K": [794, 596, 398, 206]}, "seebeck_coefficient_with_scattering_by_density_of_states_microvolt_per_K": {"300 K": [516, 320, 141, 11], "600 K": [646, 448, 253, 82], "900 K": [718, 520, 323, 140]}, "seebeck_coefficient_by_axis_microvolt_per_K": {"a": {"300 K": [622, 425, 238, 91], "600 K": [730, 532, 336, 152], "900 K": [779, 581, 383, 189]}, "b": {"300 K": [615, 420, 256, 186], "600 K": [809, 611, 416, 234], "900 K": [850, 652, 454, 258]}, "c": {"300 K": [617, 420, 233, 89], "600 K": [723, 525, 328, 143], "900 K": [773, 575, 377, 184]}}, "conductivity_over_relaxation_time_1e18_per_ohm_m_s": {"300 K": [0.019, 0.19, 1.8, 13], "600 K": [0.011, 0.11, 1.1, 9.0], "900 K": [0.0077, 0.077, 0.76, 6.7]}, "conductivity_over_relaxation_time_by_axis_1e18_per_ohm_m_s": {"a": {"300 K": [0.036, 0.36, 3.4, 24], "600 K": [0.02, 0.2, 2.0, 15], "900 K": [0.013, 0.13, 1.3, 11]}, "b": {"300 K": [0.007, 0.069, 0.6, 5.5], "600 K": [0.0057, 0.057, 0.57, 5.6], "900 K": [0.0053, 0.053, 0.52, 5.2]}, "c": {"300 K": [0.015, 0.15, 1.4, 9.4], "600 K": [0.008, 0.079, 0.77, 5.9], "900 K": [0.0049, 0.049, 0.48, 4.1]}}, "fermi_level_below_the_valence_band_top_eV": {"300 K": [-0.12, -0.06, 0.01, 0.1], "600 K": [-0.32, -0.2, -0.08, 0.06], "900 K": [-0.55, -0.37, -0.19, 0.0]}, "conductivity_mass_in_electron_masses": {"300 K": [1.5, 1.5, 1.6, 2.2], "600 K": [2.5, 2.5, 2.6, 3.1], "900 K": [3.7, 3.7, 3.7, 4.2]}, "seebeck_mass_in_electron_masses": {"300 K": [2.7, 2.7, 2.9, 3.8], "600 K": [3.4, 3.4, 3.5, 3.6], "900 K": [3.4, 3.4, 3.4, 3.4]}, "highest_power_factor_over_relaxation_time_1e10_W_per_m_K2_s": {"300 K": 14, "600 K": 25, "900 K": 28}, "doping_at_that_power_factor_per_cm3": {"300 K": 6e+20, "600 K": 9e+20, "900 K": 1e+21}, "seebeck_coefficient_at_that_power_factor_microvolt_per_K": {"300 K": 127, "600 K": 175, "900 K": 206}, "gap_of_these_bands_eV": 2.17}, "structure": {"cell": {"a": 6.378, "b": 6.252, "c": 7.952}, "sites": [["Zn", "4a", 0, 0, 0], ["Zn", "4c", 0.1564, 0.25, 0.2992], ["N", "4c", 0.4434, 0.25, 0.3734], ["I", "4c", 0.4174, 0.25, 0.8827]], "relaxed_in": "r²SCAN", "starting_structure": "a calculated one from the Materials Project"}, "ground_state": {"method": "r²SCAN", "program": "dft", "energy_above_hull_meV_per_atom": 0, "magnetic_order": "none"}, "notes_on_the_results": {"notes": ["The bands have a gap of 2.17 eV, against a gap of 2.31 eV without spin–orbit coupling.", "Within 0.3 eV of their top, the valence bands have maxima at a point near k = (0, 0.38, 0) (2 valleys), at the zone-boundary point k = (0, 0.5, 0) (one valley, 0.03 eV lower), at the zone-boundary point k = (0.5, 0, 0) (one valley, 0.11 eV lower) and at a point near k = (0.5, 0.23, 0.5) (2 valleys, 0.15 eV lower). Here k is in the reciprocal axes of the conventional cell. Valleys with a barrier of under 15 meV between them count as one.", "The highest power factor is sought among the dopings of 10¹⁷ to 10²¹ per cm³ that give the coefficient the carriers' own sign, and leave the Fermi level within 0.5 eV of the gap. At 900 K it is still rising at one of those limits."]}, "run_times": {"this_property": ["r²SCAN+SOC single point with band energies, 3 runs (16 atoms, 36 k-points): from 20 s (bands at 27 k-points) to 46 s (bands at 82 k-points) on 16 vCPUs (AMD EPYC), summing to 87 s.", "BoltzTraP2, band interpolation and Boltzmann transport (16 atoms, 10 bands, 111 irreducible k-points): 3 s on 4 vCPUs (Intel Xeon).", "BoltzTraP2, band interpolation and search for valleys (16 atoms, 10 bands, 111 irreducible k-points): 2 s on 4 vCPUs (Intel Xeon).", "Together these used 24 vCPU-minutes."]}}